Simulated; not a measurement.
{"formula": "Bi2Se2S", "space_group": "R3m", "property": "point defect", "of": {"defect": "N on S's site"}, "method": {"name": "HSE06 supercell at one k-point, with the atoms held where r²SCAN+rVV10 left them after a search in PBEsol, and corrected for its size", "program": "VASP 6.6.1, with our DFT code for the band gap and the permittivities, and pydefect 0.10.1 for the correction"}, "notes": ["Charges from +3 to −1 were calculated, in a supercell of 50 atoms whose images lie 10.9 Å apart. There, at one mean-value k-point, away from Γ, VASP relaxed 16 defect structures with PBEsol, and then, with r²SCAN+rVV10, the best at each charge that the defect held. A relaxation stops, often at its first step in the second functional, once it is predicted to gain under 4 meV more in the first or 8 meV in the second, and that gain is counted. One that runs out of steps may have up to 50 meV left. The size correction (after Kumagai and Oba) uses a static permittivity of 13 to 83 by axis.", "Only the nearest neighbours are listed, so longer bonds may be left out.", "The remaining notes are on the crystal's structure and ground state.", "The ground state's two gaps alone don't show whether spin–orbit coupling has inverted the bands.", "Without spin–orbit coupling, the gap in r²SCAN+rVV10 of a compound of Pb, Bi or Po can be far wider than the real one, as it is in PbTe and Bi₂Te₃.", "With spin–orbit coupling a gap in r²SCAN+rVV10 is usually too narrow, unless the bands are inverted, so it needn't be nearer the real one than the gap without."], "values": {"host_band_gap_eV": 1.11}, "structure": {"cell": {"a": 4.104, "c": 28.899}, "sites": [["Bi", "3a", 0, 0, 0], ["Bi", "3a", 0, 0, 0.1981], ["Se", "3a", 0, 0, 0.3876], ["Se", "3a", 0, 0, 0.5985], ["S", "3a", 0, 0, 0.8168]], "relaxed_in": "r²SCAN+rVV10", "starting_structure": "a calculated one from the Open Quantum Materials Database"}, "ground_state": {"method": "r²SCAN+rVV10", "program": "our DFT code", "energy_above_hull_meV_per_atom": 23, "magnetic_order": "none"}, "notes_on_the_results": {"notes": ["VASP then ran HSE06 on four of the defect's structures and on the perfect cell, with the atoms held. Those are the states that were stable in r²SCAN or might become so, and the hybrid hasn't tested any other charge. The valence-band top is the perfect cell's highest level, moved by r²SCAN's step from its k-point to the true top, and the gap of 1.1 eV is HSE06's by our DFT code. These values leave out spin–orbit coupling, which narrows the ground state's gap by 0.65 eV.", "As the Fermi level rises through the gap, the defect's charge goes from +3 to −1. (+3/−1) lies 0.50 eV above the valence-band top and 0.61 eV below the conduction-band bottom. It takes more than one electron at once (negative U), and there the charge +2 lies 0.31 eV higher, +1 lies 0.46 eV higher and 0 lies 0.49 eV higher by a hydrogen-like estimate.", "Counting from the valence-band top, the study from r²SCAN+rVV10's energies, in the same gap, has (+3/−1) at 0.33 eV.", "At a charge of −1, it has 3 Bi at 2.24 Å, where S had 3 Bi at 2.75 Å, and lies 0.5 Å off the site. At a charge of +3, it has 1 S at 1.61 Å and 2 Bi at 2.33 to 2.44 Å, where S had 3 Bi at 2.75 Å (of which 1 Bi is now 3.98 Å away), and lies 1.3 Å off the site, and one S atom has moved 1.8 Å towards the defect's site, and one S and one Se have formed a bond of 2.35 Å.", "The remaining notes are on the crystal's structure and ground state.", "The crystal lies 23 meV per atom above another structure of this formula, one built by analogy with a form of Bi₂Te₂S, in space group R-3m."], "on_the_method": {"known_error": "Only two deep acceptors' levels were checked, which were 0.06 and 0.13 eV deeper than measured."}}, "run_times": {"this_property": ["Our DFT code, r²SCAN single point, 2 runs (5 atoms): 7 s (100 k-points) and 9 s (338 k-points) on 4 vCPUs (AMD EPYC).", "Our DFT code, r²SCAN single point with band energies, 2 runs (5 atoms, 200 k-points): 10 s (bands at 7 k-points) and 19 s (bands at 104 k-points) on 4 vCPUs (AMD EPYC).", "Our DFT code, HSE06 single point with band energies (5 atoms, 121 k-points, bands at 5 k-points): 90 s on 16 vCPUs (AMD EPYC).", "Our DFT code, r²SCAN single point with band energies (5 atoms, 144 k-points, bands at 4 k-points): 7 s on 4 vCPUs (AMD EPYC).", "Our DFT code, r²SCAN DFPT Γ-point phonons, permittivity and Born charges with their ground state (5 atoms, 200 k-points, 675-point k-mesh for the density and further k-points of its own for the field's response): 69 s on 16 vCPUs (AMD EPYC).", "pydefect, finite-size charge corrections, 22 runs: 2 to 3 s each on 4 vCPUs, summing to 55 s.", "Its runs, timed or not, include those on the perfect crystal, and the semilocal search for the defect's structures."]}}